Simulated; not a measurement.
{"formula": "NaTaSiO5", "space_group": "C2/c", "property": "electric field gradients and quadrupole couplings", "method": {"name": "r²SCAN", "program": "dft", "known_error": "In our tests on 74 crystals, 83 quadrupole couplings of various elements lay typically 10% from the measured ones, and within 25% four times in five, though small ones can be far off."}, "notes": ["The gradients are for atoms at rest. Vzz is the tensor's principal value of largest size. A coupling is the size of eQVzz/h, for the isotope's tabulated quadrupole moment Q (Stone, IAEA, INDC(NDS)-0833, 2021). A site's number counts its element's sites in the structure's order.", "Spin–orbit coupling is left out, which can move the gradients at and beside Ta. In our tests it moved some heavy elements' by next to nothing, and Bi's in Bi₂Se₃ by over half.", "The remaining notes are on the crystal's structure and ground state.", "In a wide-gap oxide of Ti, V, Nb, Ta, Mo or W, the gap in r²SCAN is typically 0 to 15% below the measured edge of absorption, by our tests."], "caution": "Some of these results are doubtful; see the notes after them.", "structure": {"cell": {"a": 6.796, "b": 8.653, "c": 7.348, "beta": 115.52}, "sites": [["Na", "4e", 0, 0.3303, 0.25], ["Ta", "4a", 0, 0, 0], ["Si", "4e", 0, 0.6795, 0.25], ["O", "4e", 0, 0.0715, 0.25], ["O", "8f", 0.0891, 0.2114, 0.6197], ["O", "8f", 0.1908, 0.4356, 0.8994]], "relaxed_in": "r²SCAN", "starting_structure": "a calculated one from the Open Quantum Materials Database"}, "values": {"sites": {"Na": {"Vzz_1e21_V_per_m2": -1.55, "asymmetry": 0.93, "Vzz_axis": "along b (towards a neighbouring O)", "isotope": "23Na", "quadrupole_coupling_size_MHz": 3.89, "highest_NQR_line_MHz": 2.21}, "Ta": {"Vzz_1e21_V_per_m2": -21.7, "asymmetry": 0.71, "isotope": "181Ta", "quadrupole_coupling_size_MHz": 1665, "highest_NQR_line_MHz": 338}, "Si": {"Vzz_1e21_V_per_m2": -0.78, "asymmetry": 0.17}, "O1": {"Vzz_1e21_V_per_m2": 0.95, "asymmetry": 0.7, "isotope": "17O", "quadrupole_coupling_size_MHz": 0.589, "highest_NQR_line_MHz": 0.164}, "O2": {"Vzz_1e21_V_per_m2": 5.71, "asymmetry": 0.13, "isotope": "17O", "quadrupole_coupling_size_MHz": 3.54, "highest_NQR_line_MHz": 1.06}, "O3": {"Vzz_1e21_V_per_m2": 5.81, "asymmetry": 0.17, "isotope": "17O", "quadrupole_coupling_size_MHz": 3.6, "highest_NQR_line_MHz": 1.07}}}, "ground_state": {"method": "r²SCAN", "program": "dft", "energy_above_hull_meV_per_atom": 0, "magnetic_order": "none"}, "notes_on_the_results": {"notes": ["Where the asymmetry is near 1, Vzz's sign and axis say little."]}, "run_times": {"this_property": ["r²SCAN single point with electric field gradients (16 atoms, 245 k-points): 8 s on 16 vCPUs (AMD EPYC)."]}}